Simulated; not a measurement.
{"formula": "Ca2PdSb", "space_group": "P2_1/m", "property": "plasma frequency and Fermi velocity", "method": {"name": "r²SCAN+rVV10", "program": "The DFT code and BoltzTraP2 26.3.1", "known_error": "In our tests on 28 metals, its plasma frequencies missed the measured ones by 13% in the median and were mostly too high, most of all in the magnets Fe and FeSn, at 1.7 and 2.6 times the measured."}, "notes": ["BoltzTraP2 interpolated the bands from 275 irreducible k-points. The sums over the Fermi surface are at 300 K, without spin–orbit coupling. The plasma frequency is Drude's, unscreened. All electrons are taken to have one mean free path λ, which isn't calculated. Correlations that make electrons heavier are left out.", "These are the figures of the magnetic order that is given, and can change much with that order."], "caution": "The crystal's structure or ground state is in some doubt; see the notes after the results.", "structure": {"cell": {"a": 5.947, "b": 4.597, "c": 8.222, "beta": 110.08}, "sites": [["Ca", "2e", 0.1908, 0.25, 0.4206], ["Ca", "2e", 0.7265, 0.25, 0.9342], ["Pd", "2e", 0.1662, 0.25, 0.7862], ["Sb", "2e", 0.6324, 0.25, 0.289]], "relaxed_in": "r²SCAN+rVV10", "starting_structure": "a calculated one from the Alexandria database"}, "values": {"plasma_frequency_eV": 2.19, "rms_fermi_velocity_1e5_m_per_s": 2.99, "resistivity_times_mean_free_path_1e-16_ohm_m2": 33.4, "lowest_plasma_frequency_eV": 1.48, "highest_plasma_frequency_eV": 2.57, "resistivity_times_mean_free_path_along_best_axis_1e-16_ohm_m2": 26.7, "resistivity_times_mean_free_path_along_worst_axis_1e-16_ohm_m2": 62.6, "spin_polarisation_of_current_percent": -15}, "ground_state": {"method": "r²SCAN+rVV10", "program": "dft", "energy_above_hull_meV_per_atom": 126, "magnetic_order": "ferromagnetic", "kind_of_order_is_decided_in_this_method": false}, "notes_on_the_results": {"notes": ["The plasma frequency is 2.57 eV along b, 2.38 at 15° from a and 1.48 at 15° from the normal to the ab plane, with a root mean square of 2.19.", "The resistivity times λ is 26.7 × 10⁻¹⁶ Ω m² along b, 27.5 at 18° from a and 62.6 at 18° from the normal to the ab plane, with a harmonic mean of 33.4.", "The mean plasma frequency is 1.43 eV for the majority spin and 1.66 eV for the minority spin, which add in squares. In these sums the two spins have 0.22 and 0.32 states per eV and atom, with root-mean-square velocities of 3.05 and 2.95 × 10⁵ m/s. With one relaxation time, the current's spin polarisation is 15%, in favour of the minority spin.", "The remaining notes are on the crystal's structure and ground state.", "The magnetic order is undecided, since no order with opposed spins was tried. DFT often gives a metal weak moments that the real one lacks, so this one's may not be real."]}, "run_times": {"this_property": ["r²SCAN+rVV10 single point with band energies, 3 runs (8 atoms, 486 k-points, spin-polarised): from 31 s (bands at 320 k-points) to 75 s (bands at 275 k-points) on 16 vCPUs, summing to 2.4 min.", "BoltzTraP2, band interpolation and Boltzmann transport, 2 runs (8 atoms): 4 s (7 bands, 108 irreducible k-points) and 5 s (8 bands, 275 irreducible k-points) on 4 vCPUs (AMD EPYC).", "Together these used 40 vCPU-minutes."]}}